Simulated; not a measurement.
{"formula": "Tl5FeBr8", "space_group": "I-4", "property": "relaxed structure and formation energy", "method": {"name": "r²SCAN+U+rVV10 (U = 2.5 eV on Fe)", "program": "our DFT code", "known_error": "On oxides and halides with a U in our tests, it missed measured formation enthalpies by 0.03 eV per atom and volumes by 2% on average. Its competing phases and elements may have used any of our builds. Put on one zero, their energies agreed within 0.13 meV per atom in nine of ten, but about one magnetic run in fifty ended in another state."}, "notes": ["A learned potential took the relaxation's first steps, and DFT finished it. No distortion of lower symmetry was looked for, except any that an order of spins or orbitals brings, so the crystal may be unstable against one.", "The values with spin–orbit coupling rest on a further run, with no atom moved and the spins started along c. All the others leave it out. In our tests on six compounds, our DFT code and VASP differed by 0.01 eV per atom on average in the coupling's effect on the formation energy.", "The hull is built from a list of measured and predicted phases of these elements, in the same method. Most of those were relaxed by a learned potential and then loosely by DFT, which in a few left the potential's cell as it was.", "The energies of the metals with a U, and of O₂, F₂ and Cl₂, each have a shift that is fitted to measured formation enthalpies.", "A label such as Tl1 counts that element's sites, in the structure's order.", "The formation energy is relative to hcp Tl, Fe's fitted energy and solid Br₂.", "Our list of phases has no other structure of this formula, so none was compared.", "Its gap is called direct or indirect in the zone of the magnetic cell, which is twice as large as the crystal's primitive cell and folds its bands.", "In our tests on five chlorides and bromides, the gap in r²SCAN with a U was up to 1.5 eV too narrow.", "r²SCAN+U+rVV10 can choose the wrong magnetic order, or give one to a crystal that really has none."], "values": {"formation_energy_eV_per_atom": -0.75, "energy_above_hull_meV_per_atom": 141, "band_gap_eV": 0.85, "gap_is_direct": false, "least_direct_gap_eV": 0.86, "density_g_per_cm3": 5.07, "volume_Å3_per_atom": 40.15, "magnetic_order": "antiferromagnetic", "kind_of_order_is_decided_in_this_method": true, "net_moment_μB_per_formula_unit": 0.0, "formation_energy_with_spin_orbit_eV_per_atom": -0.692, "band_gap_with_spin_orbit_eV": 0.83, "dimensions_of_bonding": 3, "is_polar": false, "nearest_neighbours_Å": {"Fe–Br": 2.37, "Tl–Br": 3.07}, "neighbours": {"Tl1": "4 Br at 3.15 Å [TlBr₄, with angles of 99 and 134°]", "Tl2": "6 Br at 3.07 to 3.54 Å [TlBr₆ octahedron, uneven bonds, angles 64 to 109°]", "Fe": "4 Br at 2.37 Å [FeBr₄ tetrahedron, angles 105 to 120°]", "Br1": "1 Fe at 2.37 Å and 3 Tl (1 at 3.33, 1 at 3.50 and 1 at 3.54 Å)", "Br2": "4 Tl at 3.07 to 3.37 Å"}, "lowest_mixture_of_other_formulas": [{"formula": "Tl2Br3", "space_group": "C2/c", "share_of_atoms": 0.357, "formation_energy_eV_per_atom": -0.826, "structure_is_from": "the Materials Project"}, {"formula": "TlFeBr3", "space_group": "Pnma", "share_of_atoms": 0.357, "formation_energy_eV_per_atom": -0.907, "structure_is_from": "the Materials Project"}, {"formula": "TlBr", "space_group": "Pm-3m", "share_of_atoms": 0.286, "formation_energy_eV_per_atom": -0.954, "structure_is_from": "the Materials Project"}], "energy_above_that_mixture_meV_per_atom": 141}, "structure": {"cell": {"a": 11.368, "c": 8.699}, "sites": [["Tl", "2a", 0, 0, 0], ["Tl", "8g", 0.2296, 0.2509, 0.8708], ["Fe", "2c", 0, 0.5, 0.25], ["Br", "8g", 0.0283, 0.6783, 0.3865], ["Br", "8g", 0.0403, 0.7477, 0.8586]], "relaxed_in": "r²SCAN+U+rVV10 (U = 2.5 eV on Fe)", "before_relaxation": {"source": "a calculated one from the Alexandria database", "space_group": "I-4", "cell": {"a": 11.336, "c": 9.946}, "sites": [["Tl", "2a", 0, 0, 0], ["Tl", "8g", 0.2189, 0.2667, 0.8753], ["Fe", "2c", 0, 0.5, 0.25], ["Br", "8g", 0.031, 0.6754, 0.3745], ["Br", "8g", 0.0555, 0.7531, 0.8604]]}}, "notes_on_the_results": {"notes": ["Through its 4 Br, Tl1 shares edges with 4 Tl, and corners with 4 Tl (Tl–Br–Tl 115°). Through its 6 Br, Tl2 shares edges with 3 Tl and 1 Fe, and corners with 9 Tl (Tl–Br–Tl 115 to 142°) and 1 Fe. Through its 4 Br, Fe shares edges with 4 Tl, and corners with 4 Tl.", "Occupations of the d shells' natural orbitals, out of 1 for each spin, with U = 2.5 eV on Fe: Fe, majority 1.00 × 5 and minority 0.30, 0.24 × 2, 0.15, 0.12."]}, "run_times": {"relaxation_and_ground_state": ["The learned potential PET-OMat, first guess at the structure, which DFT may not use (14 atoms): 6 s on 4 vCPUs (AMD EPYC).", "Our DFT code, r²SCAN+U+rVV10 single point, 3 runs (14 atoms, spin-polarised): from 35 s to 37 s (both of those: 3×3×3 k-mesh) on 4 vCPUs (Intel Xeon), summing to 1.8 min.", "Our DFT code, r²SCAN+U+rVV10 single point, 9 runs (spin-polarised): from 15 s (14 atoms, 48 k-points, light settings) to 66 s (28 atoms, 32 k-points, light settings) on 16 vCPUs (Intel Xeon), summing to 4.1 min.", "Our DFT code, r²SCAN+U+rVV10 relaxation, 4 runs (spin-polarised): from 13 s (14 atoms, 32 k-points, 2 steps) to 75 s (28 atoms, 48 k-points, 2 steps) on 16 vCPUs, summing to 2.3 min.", "Our DFT code, r²SCAN+U+rVV10 single point (14 atoms, 32 k-points, light settings): 72 s on 4 vCPUs (Intel Xeon).", "Our DFT code, r²SCAN+U+rVV10 single point with band energies, 3 runs (28 atoms, spin-polarised): from 48 s (3×3×3 k-mesh, bands at 10 k-points) to 2.0 min (48 k-points, bands at 31 k-points) on 16 vCPUs (Intel Xeon), summing to 4.5 min.", "Our DFT code, r²SCAN+U+rVV10+SOC single point with band energies (28 atoms, 3×3×3 k-mesh, bands at 10 k-points): 85 s on 16 vCPUs (Intel Xeon).", "Together these used 3.5 vCPU-hours."]}}